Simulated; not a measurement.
{"formula": "PbVO3Cl", "space_group": "Pnma", "property": "relaxed structure and ground state", "method": {"name": "RPBE", "program": "dft", "in_general": "The crystal is relaxed with density functional theory in a plane-wave PAW code, using RPBE, a GGA functional, with spin. DFT starts from a learned potential's guess (PET-MAD or PET-OMat) where that lies near the starting structure, and from the starting structure too where the guess goes far. A few collinear magnetic orders are tried wherever a moment survives, and the relaxation keeps the starting symmetry unless such an order lowers it. All this is at 0 K, for perfectly ordered crystals, without zero-point energy, spin–orbit coupling, a Hubbard U or long-range dispersion forces.", "caveats": ["Spin–orbit coupling, which is left out, may narrow this gap. In our tests on 186 insulators with lead, pooled over methods from PBE and r²SCAN to hybrids and G₀W₀, it took 0.3 eV off the gap in the median, and up to 1.4."]}, "caution": "Some of these results are doubtful; see the notes after them.", "values": {"volume_Å3_per_atom": 23.01, "density_g_per_cm3": 4.11, "formation_energy_eV_per_atom": -1.815, "band_gap_eV": 2.43, "least_direct_gap_eV": 2.47, "magnetic_order": "none"}, "structure": {"cell": {"a": 12.217, "b": 5.36, "c": 8.435}, "sites": [["Pb", "4c", 0.1097, 0.25, 0.1508], ["V", "4c", 0.0296, 0.25, 0.5564], ["O", "4c", 0.1366, 0.25, 0.6668], ["O", "8d", 0.0569, 0.0109, 0.3809], ["Cl", "4c", 0.3992, 0.25, 0.4623]], "relaxed_in": "RPBE", "starting_structure": "a measured one from the Crystallography Open Database", "before_relaxation": {"space_group": "Pnma", "cell": {"a": 10.022, "b": 5.287, "c": 7.171}, "sites": [["Pb", "4c", 0.1701, 0.25, 0.1154], ["V", "4c", 0.0274, 0.25, 0.5681], ["O", "4c", 0.1401, 0.25, 0.7284], ["O", "8d", 0.0892, 0.0084, 0.3867], ["Cl", "4c", 0.3951, 0.25, 0.447]]}}, "measured": ["Measured at 153 K: a = 10.022 Å, b = 5.287 Å and c = 7.171 Å (Sahin and Emirdag-Eanes, Zeitschrift für Kristallographie - New Crystal Structures 222, 159, 2007; COD 8102966). The relaxed volume is 45.4% larger. In the measured cell, the relaxed fractional coordinates put the farthest atom 0.66 Å from its measured place. One Pb atom's 3 nearest Cl in the measured crystal lie at a mean of 2.92 Å, and in the relaxed one the same atoms lie at a mean of 2.99 Å. Either the calculation or the measurement may be at fault, since published coordinates are often much less sure than the cell."], "notes_on_the_results": {"notes": ["Relaxed PbVO₃Cl: space group Pnma, 24 atoms in the primitive cell, 23.01 Å³ per atom, 4.11 g/cm³", "Neighbours: Pb has 2 O at 2.41 Å (64° apart) and 3 Cl (1 at 2.74 and 2 at 3.12 Å). V has 5 O (1 at 1.60, 2 at 1.83 and 2 at 1.99 Å) [VO₅ square pyramid]. O1 has 1 V at 1.60 Å. O2 has 2 V at 1.83 and 1.99 Å (100° apart) and 1 Pb at 2.41 Å. Cl has 3 Pb (1 at 2.74 and 2 at 3.12 Å). The shortest V–V distance is 2.93 Å and Pb–V 3.56 Å.", "The strongest bonds, judged by their lengths, form layers, and the shortest contact between those is O–Cl at 3.64 Å.", "DFT ends in this structure both from the starting structure and from a learned potential's guess.", "Formation energy: −1.815 eV per atom, from fcc Pb (space group Fm-3m), bcc V (space group Im-3m), O₂ molecules and Cl₂ molecules.", "Magnetism: no moments survive from a start with parallel spins.", "Band gap (RPBE): 2.43 eV, indirect, from a point near k = (0, 0.22, 0) to Γ. At their nearest, the two edges' k-points lie 0.26 Å⁻¹ apart. The least direct gap is 2.47 eV, at a point near k = (0, 0.06, 0). Spin–orbit coupling, which is left out, may narrow this gap. In our tests on 186 insulators with lead, pooled over methods from PBE and r²SCAN to hybrids and G₀W₀, it took 0.3 eV off the gap in the median, and up to 1.4. Here k is in the reciprocal axes of the conventional cell."], "on_the_method": {"caveats": ["Its layers, chains or molecules are all but unbound in this functional, so its volume probably depends on where the relaxation stopped."]}}, "run_times": {"this_calculation": ["The learned potential PET-OMat, first guess at the structure, which DFT may not use (24 atoms): 11 s on 4 vCPUs (AMD EPYC).", "RPBE single point, 2 runs (24 atoms, 36 k-points, spin-polarised): 42 to 44 s each on 4 vCPUs (Intel Xeon).", "RPBE relaxation, 2 runs (24 atoms): 10 s (105 k-points, 2 steps) and 13 s (36 k-points, 12 steps) on 16 vCPUs (AMD EPYC).", "RPBE relaxation, 3 runs (24 atoms): from 17 s (24 k-points, 2 steps) to 33 s (16 k-points, 9 steps) on 4 vCPUs (AMD EPYC), summing to 67 s.", "RPBE single point with band energies, 2 runs (24 atoms, 24 k-points): 6 s (bands at 32 k-points) and 12 s (bands at 60 k-points) on 16 vCPUs (AMD EPYC).", "RPBE single point with band energies (24 atoms, 24 k-points, bands at 15 k-points): 15 s on 4 vCPUs (AMD EPYC).", "Together these used 23 vCPU-minutes."]}}